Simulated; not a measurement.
{"formula": "C3H5CdNO2S", "space_group": "P2_12_12_1", "property": "infrared spectrum", "method": {"name": "r²SCAN+rVV10, from the harmonic vibrations at Γ and the Born charges, with the response to a field in r²SCAN", "program": "dft", "known_error": "In our tests of r²SCAN on 200 measured infrared and Raman lines of 41 crystals, half of the frequencies were within 1.6% and nine in ten within 7%, soft ones worst, but no intensity was compared with a measurement."}, "notes": ["By symmetry, the optical modes are 39A, seen in Raman spectra alone; and 38B1 + 38B2 + 38B3, seen in both Raman and infrared spectra.", "Only a few kinds of bond are examined in naming a mode's motion, so it may also stretch others.", "The lines are at their harmonic, transverse frequencies. Stability away from Γ wasn't calculated. Intensities are areas, averaged over directions and for a mole of the formula as it's written. A relative one has the largest as 100, and is null where symmetry forbids the line. Brackets give the direction of the field that is absorbed. Only the main shares of the kinetic energy are given.", "Harmonic stretches of bonds to H lie several per cent above the real ones.", "The remaining notes are on the crystal's structure and ground state.", "The gap in r²SCAN+rVV10 is typically 20 to 30% too narrow, by our tests."], "structure": {"cell": {"a": 5.583, "b": 9.466, "c": 9.488}, "sites": [["N", "4a", 0.0506, 0.007, 0.4244], ["H", "4a", 0.0048, 0.3983, 0.4532], ["H", "4a", 0.0158, 0.4659, 0.1667], ["H", "4a", 0.0678, 0.4905, 0.6116], ["H", "4a", 0.1466, 0.6979, 0.0739], ["H", "4a", 0.1955, 0.065, 0.3944], ["Cd", "4a", 0.1472, 0.8374, 0.5919], ["C", "4a", 0.0476, 0.6429, 0.8623], ["C", "4a", 0.1251, 0.6011, 0.0115], ["C", "4a", 0.1302, 0.4696, 0.5048], ["O", "4a", 0.1128, 0.0737, 0.6987], ["O", "4a", 0.1647, 0.745, 0.8099], ["S", "4a", 0.1305, 0.6351, 0.4042]], "relaxed_in": "r²SCAN+rVV10", "starting_structure": "a measured one from the Crystallography Open Database"}, "values": {"infrared_active_lines": 114, "strongest_line_cm-1": 1571, "its_intensity_km_per_mol": 644, "total_intensity_km_per_mol": 3606, "highest_polar_longitudinal_frequency_cm-1": 3510, "lines": [{"frequency_cm-1": 41, "symmetry": "A", "relative_intensity": null, "raman_active": true, "kinetic_energy": "Cd 83%"}, {"frequency_cm-1": 53, "symmetry": "B1 (∥ c)", "relative_intensity": 0, "raman_active": true, "kinetic_energy": "Cd 46%, S 19%, C 16%"}, {"frequency_cm-1": 62, "symmetry": "B2 (∥ b)", "relative_intensity": 0, "raman_active": true, "kinetic_energy": "Cd 87%"}, {"frequency_cm-1": 63, "symmetry": "B1 (∥ c)", "relative_intensity": 0, "raman_active": true, "kinetic_energy": "Cd 86%"}, {"frequency_cm-1": 66, "symmetry": "B2 (∥ b)", "relative_intensity": 0, "raman_active": true, "kinetic_energy": "Cd 68%"}, {"frequency_cm-1": 70, "symmetry": "B3 (∥ a)", "relative_intensity": 8, "raman_active": true, "kinetic_energy": "Cd 62%"}, {"frequency_cm-1": 74, "symmetry": "A", "relative_intensity": null, "raman_active": true, "kinetic_energy": "Cd 70%"}, {"frequency_cm-1": 80, "symmetry": "B3 (∥ a)", "relative_intensity": 2, "raman_active": true, "kinetic_energy": "Cd 67%, O 17%"}, {"frequency_cm-1": 87, "symmetry": "A", "relative_intensity": null, "raman_active": true, "kinetic_energy": "Cd 75%"}, {"frequency_cm-1": 103, "symmetry": "B1 (∥ c)", "relative_intensity": 0, "raman_active": true, "kinetic_energy": "O 46%, Cd 23%, C 18%"}, {"frequency_cm-1": 104, "symmetry": "B2 (∥ b)", "relative_intensity": 0, "raman_active": true, "kinetic_energy": "O 30%, N 22%, C 18%", "motion": "turns C₃H₅O₂N groups"}, {"frequency_cm-1": 105, "symmetry": "A", "relative_intensity": null, "raman_active": true, "kinetic_energy": "C 30%, S 22%"}, {"frequency_cm-1": 108, "symmetry": "B3 (∥ a)", "relative_intensity": 3, "raman_active": true, "kinetic_energy": "Cd 61%"}, {"frequency_cm-1": 113, "symmetry": "B3 (∥ a)", "relative_intensity": 5, "raman_active": true, "kinetic_energy": "S 33%, O 27%, C 19%"}, {"frequency_cm-1": 114, "symmetry": "A", "relative_intensity": null, "raman_active": true, "kinetic_energy": "O 32%, C 24%, S 23%"}, {"frequency_cm-1": 118, "symmetry": "B2 (∥ b)", "relative_intensity": 2, "raman_active": true, "kinetic_energy": "O 45%, C 27%", "motion": "shifts C₃H₅O₂N groups"}, {"frequency_cm-1": 129, "symmetry": "A", "relative_intensity": null, "raman_active": true, "kinetic_energy": "O 80%"}, {"frequency_cm-1": 130, "symmetry": "B1 (∥ c)", "relative_intensity": 1, "raman_active": true, "kinetic_energy": "O 58%, C 17%"}, {"frequency_cm-1": 132, "symmetry": "B2 (∥ b)", "relative_intensity": 0, "raman_active": true, "kinetic_energy": "O 62%, S 18%"}, {"frequency_cm-1": 134, "symmetry": "B3 (∥ a)", "relative_intensity": 2, "raman_active": true, "kinetic_energy": "O 91%"}, {"frequency_cm-1": 140, "symmetry": "A", "relative_intensity": null, "raman_active": true, "kinetic_energy": "O 39%, S 31%, C 16%"}, {"frequency_cm-1": 142, "symmetry": "B1 (∥ c)", "relative_intensity": 1, "raman_active": true, "kinetic_energy": "O 45%, N 20%", "motion": "turns C₃H₅O₂N groups"}, {"frequency_cm-1": 148, "symmetry": "B2 (∥ b)", "relative_intensity": 14, "raman_active": true, "kinetic_energy": "O 50%, Cd 23%, C 18%"}, {"frequency_cm-1": 150, "symmetry": "A", "relative_intensity": null, "raman_active": true, "kinetic_energy": "O 71%"}, {"frequency_cm-1": 152, "symmetry": "B3 (∥ a)", "relative_intensity": 0, "raman_active": true, "kinetic_energy": "S 34%, O 23%, C 17%"}, {"frequency_cm-1": 156, "symmetry": "B1 (∥ c)", "relative_intensity": 4, "raman_active": true, "kinetic_energy": "S 35%, Cd 31%"}, {"frequency_cm-1": 163, "symmetry": "B3 (∥ a)", "relative_intensity": 2, "raman_active": true, "kinetic_energy": "O 63%"}, {"frequency_cm-1": 170, "symmetry": "B2 (∥ b)", "relative_intensity": 1, "raman_active": true, "kinetic_energy": "O 40%, S 30%"}, {"frequency_cm-1": 171, "symmetry": "B1 (∥ c)", "relative_intensity": 0, "raman_active": true, "kinetic_energy": "O 58%, C 19%"}, {"frequency_cm-1": 173, "symmetry": "A", "relative_intensity": null, "raman_active": true, "kinetic_energy": "O 35%, C 24%, S 19%"}, {"frequency_cm-1": 182, "symmetry": "B1 (∥ c)", "relative_intensity": 2, "raman_active": true, "kinetic_energy": "O 35%, C 26%, S 20%"}, {"frequency_cm-1": 191, "symmetry": "B2 (∥ b)", "relative_intensity": 0, "raman_active": true, "kinetic_energy": "C 36%, O 28%", "motion": "shifts C₃H₅O₂N groups"}, {"frequency_cm-1": 216, "symmetry": "B3 (∥ a)", "relative_intensity": 0, "raman_active": true, "kinetic_energy": "C 35%, O 25%, Cd 15%", "motion": "shifts C₃H₅O₂N groups"}, {"frequency_cm-1": 221, "symmetry": "B2 (∥ b)", "relative_intensity": 3, "raman_active": true, "kinetic_energy": "S 72%"}, {"frequency_cm-1": 224, "symmetry": "A", "relative_intensity": null, "raman_active": true, "kinetic_energy": "S 66%"}, {"frequency_cm-1": 228, "symmetry": "B1 (∥ c)", "relative_intensity": 4, "raman_active": true, "kinetic_energy": "S 76%"}, {"frequency_cm-1": 229, "symmetry": "B3 (∥ a)", "relative_intensity": 3, "raman_active": true, "kinetic_energy": "S 69%"}, {"frequency_cm-1": 242, "symmetry": "B3 (∥ a)", "relative_intensity": 2, "raman_active": true, "kinetic_energy": "S 63%"}, {"frequency_cm-1": 245, "symmetry": "B1 (∥ c)", "relative_intensity": 0, "raman_active": true, "kinetic_energy": "S 47%, O 16%"}, {"frequency_cm-1": 245, "symmetry": "A", "relative_intensity": null, "raman_active": true, "kinetic_energy": "S 59%, C 15%"}, {"frequency_cm-1": 255, "symmetry": "B2 (∥ b)", "relative_intensity": 0, "raman_active": true, "kinetic_energy": "S 59%"}, {"frequency_cm-1": 281, "symmetry": "B1 (∥ c)", "relative_intensity": 0, "raman_active": true, "kinetic_energy": "N 24%, H 23%, O 22%"}, {"frequency_cm-1": 282, "symmetry": "B3 (∥ a)", "relative_intensity": 1, "raman_active": true, "kinetic_energy": "N 32%, H 21%, O 21%"}, {"frequency_cm-1": 285, "symmetry": "A", "relative_intensity": null, "raman_active": true, "kinetic_energy": "N 35%, H 20%, O 18%"}, {"frequency_cm-1": 296, "symmetry": "B2 (∥ b)", "relative_intensity": 1, "raman_active": true, "kinetic_energy": "N 32%, O 23%, H 22%"}, {"frequency_cm-1": 356, "symmetry": "B2 (∥ b)", "relative_intensity": 2, "raman_active": true, "kinetic_energy": "C 40%, H 26%", "motion": "bends C₃H₅O₂N groups"}, {"frequency_cm-1": 360, "symmetry": "A", "relative_intensity": null, "raman_active": true, "kinetic_energy": "C 39%, H 24%", "motion": "bends C₃H₅O₂N groups"}, {"frequency_cm-1": 360, "symmetry": "B3 (∥ a)", "relative_intensity": 4, "raman_active": true, "kinetic_energy": "C 40%, H 27%, O 16%", "motion": "bends C₃H₅O₂N groups"}, {"frequency_cm-1": 367, "symmetry": "B1 (∥ c)", "relative_intensity": 2, "raman_active": true, "kinetic_energy": "C 37%, H 25%", "motion": "bends C₃H₅O₂N groups"}, {"frequency_cm-1": 402, "symmetry": "B2 (∥ b)", "relative_intensity": 0, "raman_active": true, "kinetic_energy": "N 50%, O 21%, H 20%", "motion": "bends C₃H₅O₂N groups"}, {"frequency_cm-1": 403, "symmetry": "B3 (∥ a)", "relative_intensity": 0, "raman_active": true, "kinetic_energy": "N 48%, H 21%, O 18%", "motion": "bends C₃H₅O₂N groups"}, {"frequency_cm-1": 409, "symmetry": "A", "relative_intensity": null, "raman_active": true, "kinetic_energy": "N 42%, H 24%, O 19%", "motion": "bends C₃H₅O₂N groups"}, {"frequency_cm-1": 412, "symmetry": "B1 (∥ c)", "relative_intensity": 0, "raman_active": true, "kinetic_energy": "N 47%, H 22%, O 17%", "motion": "bends C₃H₅O₂N groups"}, {"frequency_cm-1": 467, "symmetry": "A", "relative_intensity": null, "raman_active": true, "kinetic_energy": "O 40%, C 33%, H 17%", "motion": "bends C₃H₅O₂N groups"}, {"frequency_cm-1": 471, "symmetry": "B2 (∥ b)", "relative_intensity": 0, "raman_active": true, "kinetic_energy": "C 36%, O 34%, H 20%", "motion": "bends C₃H₅O₂N groups"}, {"frequency_cm-1": 472, "symmetry": "B3 (∥ a)", "relative_intensity": 1, "raman_active": true, "kinetic_energy": "O 36%, C 34%, H 18%", "motion": "bends C₃H₅O₂N groups"}, {"frequency_cm-1": 473, "symmetry": "B1 (∥ c)", "relative_intensity": 2, "raman_active": true, "kinetic_energy": "O 37%, C 34%, H 18%", "motion": "bends C₃H₅O₂N groups"}, {"frequency_cm-1": 560, "symmetry": "A", "relative_intensity": null, "raman_active": true, "kinetic_energy": "H 68%, N 21%", "motion": "bends C₃H₅O₂N groups"}, {"frequency_cm-1": 567, "symmetry": "B1 (∥ c)", "relative_intensity": 0, "raman_active": true, "kinetic_energy": "H 72%, N 20%", "motion": "bends C₃H₅O₂N groups"}, {"frequency_cm-1": 567, "symmetry": "B3 (∥ a)", "relative_intensity": 10, "raman_active": true, "kinetic_energy": "H 71%, N 21%", "motion": "bends C₃H₅O₂N groups"}, {"frequency_cm-1": 568, "symmetry": "B2 (∥ b)", "relative_intensity": 4, "raman_active": true, "kinetic_energy": "H 72%, N 19%", "motion": "bends C₃H₅O₂N groups"}, {"frequency_cm-1": 587, "symmetry": "B2 (∥ b)", "relative_intensity": 2, "raman_active": true, "kinetic_energy": "O 41%, N 22%, C 22%", "motion": "bends C₃H₅O₂N groups"}, {"frequency_cm-1": 588, "symmetry": "B3 (∥ a)", "relative_intensity": 0, "raman_active": true, "kinetic_energy": "O 45%, N 21%, C 19%", "motion": "bends C₃H₅O₂N groups"}, {"frequency_cm-1": 588, "symmetry": "A", "relative_intensity": null, "raman_active": true, "kinetic_energy": "O 43%, N 22%, C 17%", "motion": "bends C₃H₅O₂N groups"}, {"frequency_cm-1": 589, "symmetry": "B1 (∥ c)", "relative_intensity": 6, "raman_active": true, "kinetic_energy": "O 43%, N 22%, C 21%", "motion": "bends C₃H₅O₂N groups"}, {"frequency_cm-1": 656, "symmetry": "B2 (∥ b)", "relative_intensity": 0, "raman_active": true, "kinetic_energy": "C 57%, S 17%"}, {"frequency_cm-1": 658, "symmetry": "B3 (∥ a)", "relative_intensity": 0, "raman_active": true, "kinetic_energy": "C 58%, S 16%"}, {"frequency_cm-1": 658, "symmetry": "B1 (∥ c)", "relative_intensity": 2, "raman_active": true, "kinetic_energy": "C 58%, S 17%"}, {"frequency_cm-1": 658, "symmetry": "A", "relative_intensity": null, "raman_active": true, "kinetic_energy": "C 58%, S 15%, O 15%", "motion": "bends C₃H₅O₂N groups"}, {"frequency_cm-1": 690, "symmetry": "B1 (∥ c)", "relative_intensity": 1, "raman_active": true, "kinetic_energy": "C 58%, O 16%", "motion": "bends C₃H₅O₂N groups"}, {"frequency_cm-1": 694, "symmetry": "B2 (∥ b)", "relative_intensity": 1, "raman_active": true, "kinetic_energy": "C 58%, O 16%", "motion": "bends C₃H₅O₂N groups"}, {"frequency_cm-1": 700, "symmetry": "A", "relative_intensity": null, "raman_active": true, "kinetic_energy": "C 60%", "motion": "bends C₃H₅O₂N groups"}, {"frequency_cm-1": 704, "symmetry": "B3 (∥ a)", "relative_intensity": 0, "raman_active": true, "kinetic_energy": "C 60%, O 15%", "motion": "bends C₃H₅O₂N groups"}, {"frequency_cm-1": 811, "symmetry": "B3 (∥ a)", "relative_intensity": 0, "raman_active": true, "kinetic_energy": "C 57%, O 25%", "motion": "bends C₃H₅O₂N groups"}, {"frequency_cm-1": 811, "symmetry": "A", "relative_intensity": null, "raman_active": true, "kinetic_energy": "C 59%, O 20%", "motion": "bends C₃H₅O₂N groups"}, {"frequency_cm-1": 811, "symmetry": "B1 (∥ c)", "relative_intensity": 0, "raman_active": true, "kinetic_energy": "C 58%, O 23%", "motion": "bends C₃H₅O₂N groups"}, {"frequency_cm-1": 811, "symmetry": "B2 (∥ b)", "relative_intensity": 7, "raman_active": true, "kinetic_energy": "C 57%, O 25%", "motion": "bends C₃H₅O₂N groups"}, {"frequency_cm-1": 879, "symmetry": "A", "relative_intensity": null, "raman_active": true, "kinetic_energy": "C 39%, O 34%, H 25%"}, {"frequency_cm-1": 881, "symmetry": "B3 (∥ a)", "relative_intensity": 2, "raman_active": true, "kinetic_energy": "C 41%, O 32%, H 26%"}, {"frequency_cm-1": 884, "symmetry": "B1 (∥ c)", "relative_intensity": 5, "raman_active": true, "kinetic_energy": "C 39%, O 33%, H 26%", "motion": "bends C₃H₅O₂N groups"}, {"frequency_cm-1": 886, "symmetry": "B2 (∥ b)", "relative_intensity": 3, "raman_active": true, "kinetic_energy": "C 40%, O 33%, H 25%", "motion": "bends C₃H₅O₂N groups"}, {"frequency_cm-1": 922, "symmetry": "B2 (∥ b)", "relative_intensity": 4, "raman_active": true, "kinetic_energy": "C 49%, H 41%", "motion": "bends C₃H₅O₂N groups"}, {"frequency_cm-1": 923, "symmetry": "B3 (∥ a)", "relative_intensity": 1, "raman_active": true, "kinetic_energy": "C 50%, H 40%", "motion": "bends C₃H₅O₂N groups"}, {"frequency_cm-1": 924, "symmetry": "B1 (∥ c)", "relative_intensity": 0, "raman_active": true, "kinetic_energy": "C 51%, H 38%", "motion": "bends C₃H₅O₂N groups"}, {"frequency_cm-1": 924, "symmetry": "A", "relative_intensity": null, "raman_active": true, "kinetic_energy": "C 51%, H 39%", "motion": "bends C₃H₅O₂N groups"}, {"frequency_cm-1": 973, "symmetry": "A", "relative_intensity": null, "raman_active": true, "kinetic_energy": "C 46%, H 45%"}, {"frequency_cm-1": 976, "symmetry": "B3 (∥ a)", "relative_intensity": 3, "raman_active": true, "kinetic_energy": "C 46%, H 44%"}, {"frequency_cm-1": 982, "symmetry": "B1 (∥ c)", "relative_intensity": 0, "raman_active": true, "kinetic_energy": "C 49%, H 43%"}, {"frequency_cm-1": 982, "symmetry": "B2 (∥ b)", "relative_intensity": 0, "raman_active": true, "kinetic_energy": "C 49%, H 43%"}, {"frequency_cm-1": 1060, "symmetry": "B2 (∥ b)", "relative_intensity": 37, "raman_active": true, "kinetic_energy": "H 76%", "motion": "bends C₃H₅O₂N groups"}, {"frequency_cm-1": 1061, "symmetry": "A", "relative_intensity": null, "raman_active": true, "kinetic_energy": "H 77%", "motion": "bends C₃H₅O₂N groups"}, {"frequency_cm-1": 1064, "symmetry": "B1 (∥ c)", "relative_intensity": 8, "raman_active": true, "kinetic_energy": "H 79%", "motion": "bends C₃H₅O₂N groups"}, {"frequency_cm-1": 1072, "symmetry": "B3 (∥ a)", "relative_intensity": 10, "raman_active": true, "kinetic_energy": "H 80%", "motion": "bends C₃H₅O₂N groups"}, {"frequency_cm-1": 1098, "symmetry": "B3 (∥ a)", "relative_intensity": 4, "raman_active": true, "kinetic_energy": "C 41%, H 40%, N 18%"}, {"frequency_cm-1": 1099, "symmetry": "A", "relative_intensity": null, "raman_active": true, "kinetic_energy": "H 41%, C 40%, N 17%"}, {"frequency_cm-1": 1099, "symmetry": "B2 (∥ b)", "relative_intensity": 4, "raman_active": true, "kinetic_energy": "H 44%, C 38%, N 17%"}, {"frequency_cm-1": 1099, "symmetry": "B1 (∥ c)", "relative_intensity": 3, "raman_active": true, "kinetic_energy": "H 41%, C 40%, N 17%"}, {"frequency_cm-1": 1156, "symmetry": "B3 (∥ a)", "relative_intensity": 3, "raman_active": true, "kinetic_energy": "H 87%", "motion": "bends C₃H₅O₂N groups"}, {"frequency_cm-1": 1158, "symmetry": "A", "relative_intensity": null, "raman_active": true, "kinetic_energy": "H 87%", "motion": "bends C₃H₅O₂N groups"}, {"frequency_cm-1": 1176, "symmetry": "B2 (∥ b)", "relative_intensity": 0, "raman_active": true, "kinetic_energy": "H 91%", "motion": "bends C₃H₅O₂N groups"}, {"frequency_cm-1": 1180, "symmetry": "B1 (∥ c)", "relative_intensity": 2, "raman_active": true, "kinetic_energy": "H 90%", "motion": "bends C₃H₅O₂N groups"}, {"frequency_cm-1": 1202, "symmetry": "B2 (∥ b)", "relative_intensity": 1, "raman_active": true, "kinetic_energy": "H 75%, C 18%", "motion": "bends C₃H₅O₂N groups"}, {"frequency_cm-1": 1206, "symmetry": "B3 (∥ a)", "relative_intensity": 0, "raman_active": true, "kinetic_energy": "H 77%, C 16%", "motion": "bends C₃H₅O₂N groups"}, {"frequency_cm-1": 1207, "symmetry": "B1 (∥ c)", "relative_intensity": 1, "raman_active": true, "kinetic_energy": "H 78%, C 16%", "motion": "bends C₃H₅O₂N groups"}, {"frequency_cm-1": 1211, "symmetry": "A", "relative_intensity": null, "raman_active": true, "kinetic_energy": "H 80%", "motion": "bends C₃H₅O₂N groups"}, {"frequency_cm-1": 1281, "symmetry": "B2 (∥ b)", "relative_intensity": 4, "raman_active": true, "kinetic_energy": "H 76%, C 20%", "motion": "bends C₃H₅O₂N groups"}, {"frequency_cm-1": 1286, "symmetry": "A", "relative_intensity": null, "raman_active": true, "kinetic_energy": "H 74%, C 21%", "motion": "bends C₃H₅O₂N groups"}, {"frequency_cm-1": 1288, "symmetry": "B1 (∥ c)", "relative_intensity": 2, "raman_active": true, "kinetic_energy": "H 75%, C 21%", "motion": "bends C₃H₅O₂N groups"}, {"frequency_cm-1": 1290, "symmetry": "B3 (∥ a)", "relative_intensity": 0, "raman_active": true, "kinetic_energy": "H 76%, C 20%", "motion": "bends C₃H₅O₂N groups"}, {"frequency_cm-1": 1322, "symmetry": "A", "relative_intensity": null, "raman_active": true, "kinetic_energy": "H 53%, C 31%", "motion": "bends C₃H₅O₂N groups"}, {"frequency_cm-1": 1324, "symmetry": "B3 (∥ a)", "relative_intensity": 0, "raman_active": true, "kinetic_energy": "H 57%, C 29%", "motion": "bends C₃H₅O₂N groups"}, {"frequency_cm-1": 1325, "symmetry": "B1 (∥ c)", "relative_intensity": 15, "raman_active": true, "kinetic_energy": "H 52%, C 32%", "motion": "bends C₃H₅O₂N groups"}, {"frequency_cm-1": 1327, "symmetry": "B2 (∥ b)", "relative_intensity": 5, "raman_active": true, "kinetic_energy": "H 51%, C 33%", "motion": "bends C₃H₅O₂N groups"}, {"frequency_cm-1": 1332, "symmetry": "B2 (∥ b)", "relative_intensity": 1, "raman_active": true, "kinetic_energy": "H 66%, C 28%", "motion": "bends C₃H₅O₂N groups"}, {"frequency_cm-1": 1333, "symmetry": "B1 (∥ c)", "relative_intensity": 0, "raman_active": true, "kinetic_energy": "H 65%, C 29%", "motion": "bends C₃H₅O₂N groups"}, {"frequency_cm-1": 1333, "symmetry": "A", "relative_intensity": null, "raman_active": true, "kinetic_energy": "H 65%, C 30%", "motion": "bends C₃H₅O₂N groups"}, {"frequency_cm-1": 1333, "symmetry": "B3 (∥ a)", "relative_intensity": 0, "raman_active": true, "kinetic_energy": "H 61%, C 32%", "motion": "bends C₃H₅O₂N groups"}, {"frequency_cm-1": 1413, "symmetry": "B1 (∥ c)", "relative_intensity": 27, "raman_active": true, "kinetic_energy": "C 55%, O 25%, H 19%", "motion": "stretches C–O symmetrically"}, {"frequency_cm-1": 1413, "symmetry": "A", "relative_intensity": null, "raman_active": true, "kinetic_energy": "C 56%, O 26%, H 18%", "motion": "stretches C–O symmetrically"}, {"frequency_cm-1": 1417, "symmetry": "B3 (∥ a)", "relative_intensity": 0, "raman_active": true, "kinetic_energy": "C 57%, O 27%, H 16%", "motion": "stretches C–O symmetrically"}, {"frequency_cm-1": 1420, "symmetry": "B2 (∥ b)", "relative_intensity": 12, "raman_active": true, "kinetic_energy": "C 55%, O 26%, H 18%", "motion": "stretches C–O symmetrically"}, {"frequency_cm-1": 1480, "symmetry": "A", "relative_intensity": null, "raman_active": true, "kinetic_energy": "H 89%", "motion": "bends C₃H₅O₂N groups"}, {"frequency_cm-1": 1480, "symmetry": "B2 (∥ b)", "relative_intensity": 0, "raman_active": true, "kinetic_energy": "H 86%", "motion": "bends C₃H₅O₂N groups"}, {"frequency_cm-1": 1480, "symmetry": "B3 (∥ a)", "relative_intensity": 2, "raman_active": true, "kinetic_energy": "H 89%", "motion": "bends C₃H₅O₂N groups"}, {"frequency_cm-1": 1482, "symmetry": "B1 (∥ c)", "relative_intensity": 1, "raman_active": true, "kinetic_energy": "H 85%", "motion": "bends C₃H₅O₂N groups"}, {"frequency_cm-1": 1571, "symmetry": "B2 (∥ b)", "relative_intensity": 100, "raman_active": true, "kinetic_energy": "C 61%, O 23%, H 15%", "motion": "stretches C–O antisymmetrically"}, {"frequency_cm-1": 1577, "symmetry": "A", "relative_intensity": null, "raman_active": true, "kinetic_energy": "C 68%, O 25%", "motion": "stretches C–O antisymmetrically"}, {"frequency_cm-1": 1596, "symmetry": "B3 (∥ a)", "relative_intensity": 62, "raman_active": true, "kinetic_energy": "C 54%, H 23%, O 21%", "motion": "stretches C–O antisymmetrically"}, {"frequency_cm-1": 1612, "symmetry": "B1 (∥ c)", "relative_intensity": 0, "raman_active": true, "kinetic_energy": "C 59%, O 23%, H 18%", "motion": "stretches C–O antisymmetrically"}, {"frequency_cm-1": 1634, "symmetry": "A", "relative_intensity": null, "raman_active": true, "kinetic_energy": "H 88%", "motion": "bends C₃H₅O₂N groups"}, {"frequency_cm-1": 1634, "symmetry": "B1 (∥ c)", "relative_intensity": 22, "raman_active": true, "kinetic_energy": "H 77%", "motion": "bends C₃H₅O₂N groups"}, {"frequency_cm-1": 1643, "symmetry": "B2 (∥ b)", "relative_intensity": 17, "raman_active": true, "kinetic_energy": "H 80%", "motion": "bends C₃H₅O₂N groups"}, {"frequency_cm-1": 1648, "symmetry": "B3 (∥ a)", "relative_intensity": 9, "raman_active": true, "kinetic_energy": "H 71%, C 17%", "motion": "bends C₃H₅O₂N groups"}, {"frequency_cm-1": 3006, "symmetry": "B2 (∥ b)", "relative_intensity": 5, "raman_active": true, "kinetic_energy": "H 93%", "motion": "stretches C–H"}, {"frequency_cm-1": 3006, "symmetry": "B1 (∥ c)", "relative_intensity": 0, "raman_active": true, "kinetic_energy": "H 93%", "motion": "stretches C–H"}, {"frequency_cm-1": 3007, "symmetry": "A", "relative_intensity": null, "raman_active": true, "kinetic_energy": "H 93%", "motion": "stretches C–H"}, {"frequency_cm-1": 3007, "symmetry": "B3 (∥ a)", "relative_intensity": 0, "raman_active": true, "kinetic_energy": "H 93%", "motion": "stretches C–H"}, {"frequency_cm-1": 3059, "symmetry": "A", "relative_intensity": null, "raman_active": true, "kinetic_energy": "H 95%", "motion": "stretches C–H symmetrically"}, {"frequency_cm-1": 3059, "symmetry": "B2 (∥ b)", "relative_intensity": 2, "raman_active": true, "kinetic_energy": "H 95%", "motion": "stretches C–H symmetrically"}, {"frequency_cm-1": 3059, "symmetry": "B1 (∥ c)", "relative_intensity": 2, "raman_active": true, "kinetic_energy": "H 95%", "motion": "stretches C–H symmetrically"}, {"frequency_cm-1": 3060, "symmetry": "B3 (∥ a)", "relative_intensity": 0, "raman_active": true, "kinetic_energy": "H 95%", "motion": "stretches C–H symmetrically"}, {"frequency_cm-1": 3124, "symmetry": "A", "relative_intensity": null, "raman_active": true, "kinetic_energy": "H 90%", "motion": "stretches C–H antisymmetrically"}, {"frequency_cm-1": 3124, "symmetry": "B1 (∥ c)", "relative_intensity": 3, "raman_active": true, "kinetic_energy": "H 90%", "motion": "stretches C–H antisymmetrically"}, {"frequency_cm-1": 3124, "symmetry": "B3 (∥ a)", "relative_intensity": 0, "raman_active": true, "kinetic_energy": "H 90%", "motion": "stretches C–H antisymmetrically"}, {"frequency_cm-1": 3124, "symmetry": "B2 (∥ b)", "relative_intensity": 0, "raman_active": true, "kinetic_energy": "H 90%", "motion": "stretches C–H antisymmetrically"}, {"frequency_cm-1": 3446, "symmetry": "A", "relative_intensity": null, "raman_active": true, "kinetic_energy": "H 96%", "motion": "stretches N–H symmetrically"}, {"frequency_cm-1": 3446, "symmetry": "B1 (∥ c)", "relative_intensity": 11, "raman_active": true, "kinetic_energy": "H 96%", "motion": "stretches N–H symmetrically"}, {"frequency_cm-1": 3446, "symmetry": "B3 (∥ a)", "relative_intensity": 13, "raman_active": true, "kinetic_energy": "H 96%", "motion": "stretches N–H symmetrically"}, {"frequency_cm-1": 3447, "symmetry": "B2 (∥ b)", "relative_intensity": 12, "raman_active": true, "kinetic_energy": "H 96%", "motion": "stretches N–H symmetrically"}, {"frequency_cm-1": 3507, "symmetry": "A", "relative_intensity": null, "raman_active": true, "kinetic_energy": "H 92%", "motion": "stretches N–H antisymmetrically"}, {"frequency_cm-1": 3508, "symmetry": "B2 (∥ b)", "relative_intensity": 8, "raman_active": true, "kinetic_energy": "H 92%", "motion": "stretches N–H antisymmetrically"}, {"frequency_cm-1": 3508, "symmetry": "B3 (∥ a)", "relative_intensity": 18, "raman_active": true, "kinetic_energy": "H 92%", "motion": "stretches N–H antisymmetrically"}, {"frequency_cm-1": 3509, "symmetry": "B1 (∥ c)", "relative_intensity": 0, "raman_active": true, "kinetic_energy": "H 92%", "motion": "stretches N–H antisymmetrically"}]}, "ground_state": {"method": "r²SCAN+rVV10", "program": "dft", "energy_above_hull_meV_per_atom": 152, "magnetic_order": "none"}, "notes_on_the_results": {"notes": ["The Born charges, as means over directions and each element's atoms, are −0.92 for N, 0.15 for H, 2.42 for Cd, 0.63 for C, −1.51 for O and −1.15 for S. A line's dipole needn't follow from the mean Born charges, since their principal values run from −0.19 to 0.57 for H, from −0.29 to 3.02 for C, from −2.91 to −0.77 for O and from −1.67 to −0.61 for S."]}, "run_times": {"this_property": ["r²SCAN+rVV10 finite-difference Γ-point phonons with their ground state (52 atoms, 24 k-points): 26 min on 16 vCPUs (Intel Xeon).", "r²SCAN DFPT permittivity and Born charges with their ground state (52 atoms, 24 k-points, further k-points of its own for the field's response): 51 s on 16 vCPUs (Intel Xeon).", "Together these used 7.1 vCPU-hours."]}}